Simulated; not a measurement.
{"formula": "YSF", "space_group": "P6_3/mmc", "property": "point defect", "of": {"defect": "F vacancy", "site": ["F", "2d", "1/3", "2/3", 0.75]}, "method": {"name": "DD-RSH-CAM supercell at one k-point, with the atoms held where r²SCAN left them after a search in PBEsol, and corrected for its size", "program": "VASP 6.6.1, with our DFT code for the band gap and the permittivities, and pydefect 0.10.1 for the correction", "known_error": "Seven anion vacancies' levels were 0.2 eV from measured ones on average."}, "notes": ["A shallow level's depth isn't the hybrid's own, since the model takes its mass and permittivity from the study in r²SCAN. In our tests on seven alkali halides, DD-RSH-CAM's gap was within 0.45 eV of the measured one in five, and 0.8 and 1.3 eV too wide in the two fluorides. So this gap may be too wide, and levels may lie nearer one edge or both than is given.", "The remaining notes are on the crystal's structure and ground state.", "A real form can lie above another if it is made at high pressure or temperature. DFT can also misrank two forms, as r²SCAN puts rutile above anatase, and hcp Co above bcc.", "The gap in r²SCAN is typically 20 to 30% too narrow, by our tests."], "caution": "Some of these results are doubtful; see the notes after them.", "structure": {"cell": {"a": 4.039, "c": 16.784}, "sites": [["Y", "2a", 0, 0, 0], ["Y", "2c", "1/3", "2/3", 0.25], ["S", "4f", "1/3", "2/3", 0.0861], ["F", "2b", 0, 0, 0.25], ["F", "2d", "1/3", "2/3", 0.75]], "relaxed_in": "r²SCAN", "starting_structure": "a measured one from the Crystallography Open Database"}, "values": {"host_band_gap_eV": 4.42, "stable_charges": [1, 0], "transition_levels": [{"charges": "+1/0", "above_valence_band_eV": 4.37, "below_conduction_band_eV": 0.05, "kind": "shallow donor"}]}, "ground_state": {"method": "r²SCAN", "program": "our DFT code", "energy_above_hull_meV_per_atom": 40, "magnetic_order": "none"}, "notes_on_the_results": {"notes": ["The perfect crystal gains by a distortion that a defect or a carrier set off in another calculation, so it is probably unstable at 0 K, and these numbers are for the undistorted form.", "Charges from +1 to −1 were calculated, in a supercell of 84 atoms whose images lie 10.7 Å apart. There, at one mean-value k-point, away from Γ, VASP relaxed six defect structures with PBEsol, and then, with r²SCAN, the best at each charge that the defect held. A relaxation stops, often at its first step in the second functional, once it is predicted to gain under 4 meV more in the first or 8 meV in the second, and that gain is counted. One that runs out of steps may have up to 50 meV left. The size correction (after Kumagai and Oba) uses a static permittivity taken as 12.0 to 14.0 by axis. In our DFT code's perturbation theory with r²SCAN a polar vibration is imaginary, at 114i cm⁻¹, so the crystal has no static permittivity of its own, and that vibration is taken as real and very soft. Of two sites it is on the one that is lowest at a charge of +1, by 0.00 eV in PBEsol. Its other charges were started only there, and on another site its levels may differ.", "VASP then ran DD-RSH-CAM on two of the defect's structures and on the perfect cell, with the atoms held. Those are the states that were stable in r²SCAN or might become so, and the hybrid hasn't tested any other charge. The valence-band top is the perfect cell's highest level, moved by r²SCAN's step from its k-point to the true top, and the gap of 4.4 eV is DD-RSH-CAM's by our DFT code. DD-RSH-CAM's share of exact exchange falls from 100% at short range to 23% at long range, which is the inverse of the crystal's electronic permittivity, and is half way between at 0.4 Å.", "As the Fermi level rises through the gap, the defect's charge goes from +1 to 0. (+1/0) is shallow: no deeper state of its electron was found, and a hydrogen-like model with a calculated band mass of 0.7 free-electron masses binds it by roughly 0.054 eV. No negative state was found to be stable in the gap.", "Counting from the valence-band top, the study from r²SCAN's energies, in HSE06's gap of 3.6 eV, has (+1/0) shallow, about 0.054 eV from the conduction-band bottom by a hydrogen-like model.", "At a charge of +1, its 3 nearest Y (at first 2.33 Å away) move about 0.1 Å outwards, and its 3 nearest F (at first 2.33 Å away) move about 0.65 Å inwards.", "In DD-RSH-CAM some of the charge is in a band at a charge of 0, so that state is left out.", "These further numbers aren't settled. A state at a charge of 0 isn't counted, since some of the charge is in a band. If it is counted, then by DD-RSH-CAM's own states, at +1 and 0, (+1/0) lies 0.13 eV below the conduction-band bottom. The energy of so spread an electron depends on the cell. At its one k-point, the perfect crystal's lowest empty level lies 0.34 eV above the conduction-band bottom, and the electron gains up to 0.34 eV by exchange with itself.", "The remaining notes are on the crystal's structure and ground state.", "The crystal lies 40 meV per atom above another structure of this formula, one from the Materials Project in space group P4/nmm."]}, "run_times": {"this_property": ["Our DFT code, r²SCAN DFPT permittivity and Born charges with their ground state (12 atoms, 72 k-points, further k-points of its own for the field's response): 19 s on 16 vCPUs (AMD EPYC).", "Our DFT code, RPA@r²SCAN dielectric matrix at one q-point with its ground state (12 atoms, 4 k-points, 989 empty bands, 150 eV screening cutoff): 21 s on 16 vCPUs (Intel Xeon).", "Our DFT code, DD-RSH-CAM single point (12 atoms, 72 k-points): 69 s on 16 vCPUs (Intel Xeon).", "Our DFT code, r²SCAN single point (12 atoms, 72 k-points): 7 s on 4 vCPUs (Intel Xeon 6975P-C).", "Our DFT code, HSE06 single point (12 atoms, 72 k-points): 14 s on 16 vCPUs (AMD EPYC).", "Our DFT code, r²SCAN single point with band energies (12 atoms, 98 k-points, bands at 4 k-points): 5 s on 4 vCPUs (AMD EPYC).", "Our DFT code, r²SCAN DFPT Γ-point phonons, permittivity and Born charges with their ground state (12 atoms, 72 k-points, further k-points of its own for the field's response): 26 s on 16 vCPUs (AMD EPYC).", "pydefect, finite-size charge corrections, 6 runs: 2 to 3 s each on 4 vCPUs, summing to 13 s.", "Its runs, timed or not, include those on the perfect crystal, and the semilocal search for the defect's structures."]}}